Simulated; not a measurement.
{"defect": "Si in place of Hf", "place": "2.9 Å into the amorphous HfO₂ from interface 2, the lower (001) face of Si under HfO₂", "stack": "HfO₂ on Si(001)", "series": ["Si on the Hf site of amorphous HfO₂ in a stack of HfO₂ on Si(001), by its depth at interface 2, the lower (001) face of Si under HfO₂"], "model": "The clean cell has 237 atoms and is 10.9 × 10.9 Å in the plane. It repeats 17 Å of Si and 14 Å of amorphous HfO₂, with no vacuum. The cell is a periodic stack of 17 Å of Si(001), at its own r²SCAN lattice in the plane, and 14 Å of amorphous HfO₂, of about 10.0 g/cm³. The channel's two faces have 24 Si–O and 4 Si–H bonds, and 2 Si–Si between their own atoms. The film has just enough oxygen to close every shell. The learned potentials NEP89 and PET-MAD melted the film and cooled it over about 160 ps, with restraints that kept the faces' chosen bonds, the layers and a small dipole, and kept it from crystallising. It was chosen from several such quenches for a clean gap and a weak field in the channel, in r²SCAN. r²SCAN made and undid 24 defects in it, to let it settle, and relaxed its atoms and its period. A real interface has many local structures, and this is only one model.", "method": "Plane-wave PAW DFT in our DFT code, with waves that fade out about a cutoff of 510 eV and end at 561, the one k-point (¼, ¼, ¼) and 0.01 eV of Gaussian smearing. The meta-GGA r²SCAN and the screened hybrid HSE06 each relaxed all the atoms, at a fixed lattice. The learned potential PET-MAD, which knows no charge, relaxed 118 starts near this site and proposed 27 forms. Rough neutral single points, and then the relaxed states' orbitals, suggested which charges could be stable with the Fermi level between about -1.6 and 2.7 eV on HSE06's scale below. No charge past ±4 was tried, nor past ±2 in a cell that differs from the clean one only by an O atom or an added H. r²SCAN relaxed the likeliest forms, and some that were built by rule, with the charge 0, −1 or −2. In each charge that it held, it also relaxed any new form among the lowest two that another learned potential found from those forms and 32 or more distortions. That search had two rounds, whose starts and forms are counted together, repeats included. The second had more and other distortions, and handed up to twice as many forms to r²SCAN. HSE06 relaxed the lowest of them and further starts, with the charge 0 or −1. Each charge's lowest state was then solved again, in every functional, with a free spin and a search for lower electronic states. A charge counts only if it stays at the defect. Its periodic images are removed by this study's own solution of Komsa and Pasquarello's model, with a Gaussian charge and a fitted dipole between layers of calculated permittivity, lined up at the far atoms. As a check, HSE06 relaxed each state again in a cell of twice the area, without that search. A layer's band edges are calculated apart, in the same functional on a k-mesh, and lined up by the potential at its inner atoms. They are the bulk material's, and lack a thin layer's confinement, though a monolayer's are those of the lone sheet. A crystal's have r²SCAN's shift from spin–orbit coupling, which nothing else has, and a glass's lie in the tails of its bands. No energy has vibrations or temperature.", "known_errors": "Against 10 measured levels of dangling bonds at Si and SiC under SiO₂, HSE06 was 0.58 eV off on average (28% of the gap). That failed our check, as it did no better between like cases than predicting no change. On Si its +1/0 levels were on average 0.31 eV too low (28%), and its 0/−1 levels 0.13 eV too high (12%). On SiC those of a C adatom over a second-layer C, which may not be the measured centre, were 2.01 eV too high (62%). Against 46 measured levels of main-group defects in bulk crystals, placed in the middle of such stacks' channels, HSE06 gave a value for 43, and was 0.13 eV off on average (7% of the gap). That missed our marks, but beat predicting no change between like cases. Against 24 measured levels of transition metals placed likewise, HSE06 was 0.18 eV off on average (13% of the gap). That passed our check. Against 9 measured levels in insulators, which are less surely assigned, HSE06 gave a value for 7, and was 0.54 eV off on average (8% of the insulator's calculated gap), mostly too low. That missed our marks, but beat predicting no change between like cases. Against 36 measured valence offsets at insulators, HSE06 was 0.73 eV off on average (36% of their size), mostly too low. That missed our marks, but beat predicting no change between like cases. HSE06's isotropic hyperfine couplings were a median of 22% from 9 measured ones. That missed our marks, but beat predicting no change between like cases. This stack's HSE06 barrier for holes from Si into amorphous HfO₂, as a mean over its interfaces, is 0.20 eV (8%) under the median of 6 laboratories' measurements, which span 0.6 eV. This stack's HSE06 barrier for electrons from the valence edge of Si into amorphous HfO₂, as a mean over its interfaces, is 0.07 eV (2%) under one laboratory's measurement. A 4×4 k-mesh moved r²SCAN's formation energies of seven defects by up to 0.03 eV (about 1%) in a stack on Si that is 12 Å wide, and a Si vacancy's by 0.18 eV (about 5%) in one of 11 Å. The search for forms had one round unless the method says two, and it can miss a lower one, above all in a glass. After one round, a harder search put some charge over 0.1 eV lower in r²SCAN in 18 of 70 random defects, by 0.55 eV on average (19% of those formation energies) and up to 1.3. After two, a third round did so in 8 of 50 others, by 0.47 eV on average (23% of those formation energies) and up to 1.0. A state with fewer than two unpaired electrons had our DFT code's light search for lower electronic states, and its standard one lowered none of 180 such states. In 139 defects, VASP's r²SCAN levels on the same structures differed by 0.02 eV on average (0.8% of the first layer's HSE06 gap).", "notes": ["In HSE06 these atoms have left their sites in the clean stack, by up to 1.6 Å: in charge 0, O222. The energies and levels of such a charge include that rearrangement.", "In HSE06's charge 0 the atoms that have moved or rebonded reach nearly or right across the cell, so that form may need its own periodic images. ", "None of the other charges that were tried gave HSE06 a deep level in that range. This cell can't show a shallow level.", "The defect may have further levels in its own layer's wider gap, since a charge whose orbital lies in the bands of Si can't be kept on it here."], "conventions": "Edges, levels and orbitals count from each functional's own valence edge of Si, where that layer comes nearest to the defect. A formation energy has the Fermi level there, and exchanges atoms with Si and hcp Hf. A solid element has its r²SCAN structure, a dense k-mesh, and no spin unless it's Cr, Mn, Fe, Co or Ni. A hybrid's energy for a metal is a doubtful zero, as the program often warned there of an unstable state, and its search lowered Co and Ni by 0.1 to 0.3 eV an atom. Atoms keep their numbers in the clean stack. The near atoms' places count from the defect's centre, with z across the layers. Each is at its periodic image nearest that, so a bond may cross the cell's edge. An IAO charge is an atom's charge in our DFT code's intrinsic atomic orbitals.", "the_site_in_the_clean_stack_in_HSE06": {"atoms": [{"atom": "Hf213", "bonds_angstrom": ["O 1.996", "O 2.048", "O 2.104", "O 2.137", "O 2.151", "O 2.242"], "iao_charge": 1.59}]}, "band_edges_eV": {"HSE06": {"Si": {"valence": 0.0, "conduction": 1.13}, "amorphous HfO₂": {"valence": -2.77, "conduction": 2.78}}, "HISS": {"Si": {"valence": 0.0, "conduction": 1.41}, "amorphous HfO₂": {"valence": -3.13, "conduction": 3.23}}, "TASK": {"Si": {"valence": 0.0, "conduction": 1.0}, "amorphous HfO₂": {"valence": -2.51, "conduction": 2.8}}, "r²SCAN": {"Si": {"valence": 0.0, "conduction": 0.76}, "amorphous HfO₂": {"valence": -2.24, "conduction": 2.2}}, "G₀W₀ from HSE06, in the bulk crystal, on HSE06's scale, with no like correction to the defect's levels": {"known_error": "G₀W₀'s edges aren't shown to be better than the hybrids'. It has no vertex terms or vibrations, its gap of Si is 1.41 eV, or 26% over the 1.12 measured at room temperature, and a start from r²SCAN made seven crystals' gaps 6 to 15% narrower.", "Si": {"valence": -0.55, "conduction": 0.86}}}, "lowest held charges as the Fermi level rises through the gap of Si": {"HSE06": ["0"], "HISS": ["0"], "TASK": ["0"], "r²SCAN": ["0"]}, "charge_states": [{"charge": "0", "formation_energy_eV": {"HSE06": 1.84, "HISS": 1.9, "r²SCAN": 2.11}, "in_HSE06": {"net_spin_moment_mu_B": 0, "atoms": [{"atom": "Si238", "bonds_angstrom": {"O222": 1.603, "O119": 1.632, "O175": 1.659, "O167": 1.674}, "bond_angles_degrees": [97.9, 107.6, 109.1, 109.2, 110.6, 120.0], "iao_charge": 1.74}, {"atom": "O116", "bonds_angstrom": {"Si5": 1.656, "Si8": 1.667}, "bond_angles_degrees": [153.0], "iao_charge": -0.91, "iao_charge_in_the_clean_stack": -0.88}, {"atom": "Hf153", "bonds_angstrom": {"O126": 2.048, "O152": 2.085, "O204": 2.116, "O230": 2.121, "O181": 2.126, "O133": 2.179}, "iao_charge": 1.62, "iao_charge_in_the_clean_stack": 1.58}, {"atom": "O123", "bonds_angstrom": {"Si5": 1.621, "Hf169": 1.993}, "bond_angles_degrees": [137.7], "iao_charge": -0.84, "iao_charge_in_the_clean_stack": -0.88}, {"atom": "Hf211", "bonds_angstrom": {"O202": 1.913, "O184": 1.993, "O181": 2.026, "O175": 2.033, "O131": 2.175}, "iao_charge": 1.56, "iao_charge_in_the_clean_stack": 1.56}, {"atom": "O133", "bonds_angstrom": {"Hf206": 2.06, "Hf129": 2.089, "Hf153": 2.179}, "bond_angles_degrees": [101.9, 102.6, 155.0], "iao_charge": -0.79, "iao_charge_in_the_clean_stack": -0.83}, {"atom": "Hf223", "bonds_angstrom": {"O167": 2.07, "O152": 2.097, "O159": 2.107, "O230": 2.11, "O225": 2.124, "O237": 2.162}, "iao_charge": 1.57, "iao_charge_in_the_clean_stack": 1.61}, {"atom": "Hf135", "bonds_angstrom": {"O193": 1.92, "O194": 2.067, "O234": 2.081, "O132": 2.16, "O229": 2.25, "O178": 2.389, "O191": 2.44}, "iao_charge": 1.55, "iao_charge_in_the_clean_stack": 1.6}], "new_bonds_angstrom": {"O119–Si238": 1.63, "O128–Hf217": 2.46, "O131–Hf215": 2.37, "Hf135–O191": 2.44, "Hf148–O226": 2.67, "O167–Si238": 1.67, "Hf169–O181": 2.17, "Hf170–O180": 2.22, "O175–Si238": 1.66, "Hf215–O225": 2.44, "O222–Si238": 1.6, "Hf223–O237": 2.16}, "broken_bonds_angstrom": {"O116–Hf153": 2.83, "O123–Hf211": 3.93, "O133–Hf223": 2.96, "Hf135–O237": 3.35, "Hf148–O162": 3.03, "Hf166–O177": 3.18, "Hf170–O222": 3.63, "Hf171–O200": 2.93, "O180–Hf223": 3.44, "Hf206–O237": 3.0}, "largest_move_of_a_host_atom_angstrom": {"within 5 Å": 1.56, "beyond": 0.95}, "included_correction_for_periodic_images_eV": -0.16, "near_atoms_angstrom": {"Si238": [0.0, 0.0, 0.0], "O222": [0.02, -1.43, -0.72], "O119": [-0.41, 0.12, 1.58], "O175": [1.48, 0.72, -0.19], "O167": [-0.9, 1.09, -0.89], "Hf212": [0.68, 2.53, -1.57], "O230": [-2.56, -1.27, -1.16], "Si1": [0.16, -0.17, 3.1], "Hf211": [3.16, -0.41, -0.4], "Hf223": [-2.77, 0.75, -1.72], "O117": [1.39, -1.22, 2.8], "O216": [1.01, 1.06, -3.04], "Hf165": [-1.2, -2.46, -2.09], "O202": [2.7, -2.19, 0.16], "O155": [0.69, 3.49, 0.26], "O152": [-3.59, 0.5, 0.2], "O180": [-0.5, -1.11, -3.51], "O184": [3.01, -0.89, -2.33], "O126": [-3.08, -2.52, 1.62], "Hf153": [-4.17, -1.51, 0.2], "O159": [-2.32, 2.32, -3.05], "O131": [4.34, 1.18, -1.3], "O237": [-3.19, 0.11, -3.74], "O225": [-4.11, 2.36, -1.35], "O181": [4.91, -0.48, 0.62], "Si8": [-3.26, -2.14, 3.19], "O116": [-4.34, -0.89, 2.96], "O133": [-5.06, -1.12, -1.75], "Hf169": [-5.3, 1.56, 0.35], "Hf206": [4.76, -0.02, -3.13], "O204": [-4.69, -3.41, -0.57], "O123": [5.31, 1.42, 2.32], "Hf129": [-4.94, -2.98, -2.69], "Si5": [-5.31, 0.33, 3.5], "O234": [-2.98, -2.25, -5.48], "O194": [5.5, -1.57, -4.19], "O178": [-2.84, -0.38, -6.91], "O229": [-5.1, 0.69, -5.98], "Hf135": [-4.8, -1.53, -6.17], "O193": [4.62, -2.73, -6.45], "O191": [-3.98, -3.03, -7.91], "O132": [-5.08, -0.74, -8.17]}}, "higher_forms_without_the_electronic_search": {"HSE06": [{"eV_higher": 0.09, "net_spin_moment_mu_B": 0, "new_bonds_angstrom": {"O119–Si238": 1.6, "O128–Hf217": 2.35, "O131–Hf215": 2.4, "Hf135–O191": 2.43, "Hf148–O221": 2.73, "O155–Si238": 1.66, "O167–Si238": 1.67, "Hf169–O181": 2.2, "Hf170–O180": 2.18, "O175–Si238": 1.63, "Hf179–O222": 2.26, "Hf215–O225": 2.38, "Hf223–O237": 2.2}, "broken_bonds_angstrom": {"O116–Hf153": 3.08, "O123–Hf211": 3.73, "O133–Hf223": 2.85, "Hf135–O237": 3.4, "Hf148–O162": 3.08, "Hf166–O177": 3.19, "Hf171–O200": 2.98, "O180–Hf223": 3.22, "Hf206–O237": 3.03}}], "r²SCAN": [{"eV_higher": 0.07, "net_spin_moment_mu_B": 0, "new_bonds_angstrom": {"O119–Si238": 1.6, "O128–Hf217": 2.36, "O131–Hf215": 2.4, "Hf135–O191": 2.42, "Hf148–O221": 2.7, "O155–Si238": 1.66, "O167–Si238": 1.67, "Hf169–O181": 2.21, "Hf170–O180": 2.19, "O175–Si238": 1.64, "Hf179–O222": 2.26, "Hf215–O225": 2.38, "Hf223–O237": 2.2}, "broken_bonds_angstrom": {"O116–Hf153": 2.97, "O123–Hf211": 3.74, "Hf135–O237": 3.39, "Hf148–O162": 3.06, "Hf166–O177": 3.17, "Hf171–O200": 2.96, "O180–Hf223": 3.21, "Hf206–O237": 3.02}}, {"eV_higher": 0.37, "net_spin_moment_mu_B": 0, "new_bonds_angstrom": {"O119–Si238": 1.63, "O128–Hf217": 2.39, "O131–Hf215": 2.39, "Hf135–O191": 2.45, "Hf148–O221": 2.73, "O167–Si238": 1.66, "Hf169–O181": 2.27, "O175–Si238": 1.67, "Hf179–O222": 2.73, "Hf215–O225": 2.52, "Hf223–O237": 2.17, "O230–Si238": 1.63}, "broken_bonds_angstrom": {"O123–Hf211": 3.91, "Hf135–O237": 3.15, "Hf148–O162": 2.92, "Hf153–O230": 3.35, "Hf166–O177": 3.14, "Hf171–O200": 2.99, "Hf223–O230": 2.93}}, {"eV_higher": 0.52, "net_spin_moment_mu_B": 0, "new_bonds_angstrom": {"O119–Si238": 1.61, "O155–Si238": 1.65, "O167–Si238": 1.68, "O175–Si238": 1.59}, "broken_bonds_angstrom": {"O116–Hf153": 2.96, "O123–Hf211": 3.51, "O155–Hf174": 3.2, "O175–Hf212": 3.26}}, {"eV_higher": 0.59, "net_spin_moment_mu_B": 0, "new_bonds_angstrom": {"O119–Si238": 1.61, "O128–Hf217": 2.48, "O131–Hf215": 2.45, "Hf135–O191": 2.47, "O167–Si238": 1.65, "Hf170–O180": 2.23, "O175–Si238": 1.67, "Hf179–O181": 2.0, "Hf179–O222": 2.37, "O202–Si238": 1.61, "Hf211–O222": 2.08, "Hf215–O225": 2.53, "Hf223–O237": 2.14}, "broken_bonds_angstrom": {"O116–Hf153": 2.88, "O123–Hf211": 4.23, "O131–Hf211": 3.16, "Hf135–O237": 3.37, "Hf148–O162": 2.95, "Hf153–O181": 4.2, "Hf166–O177": 3.13, "Hf171–O200": 2.92, "Hf179–O202": 3.83, "O180–Hf223": 3.46, "Hf206–O237": 3.0}}, {"eV_higher": 0.75, "net_spin_moment_mu_B": 0, "new_bonds_angstrom": {"O119–Si238": 1.6, "O128–Hf217": 2.68, "O131–Hf215": 2.34, "Hf135–O191": 2.48, "O152–Si238": 1.66, "O167–Si238": 1.64, "Hf169–O181": 2.24, "Hf179–O222": 2.68, "Hf223–O237": 2.09, "O230–Si238": 1.68}, "broken_bonds_angstrom": {"O116–Hf153": 2.87, "O123–Hf211": 3.65, "O128–Hf215": 3.05, "Hf135–O237": 3.03, "Hf148–O162": 2.93, "O152–Hf223": 2.84, "Hf166–O177": 3.07, "Hf171–O200": 2.89}}, {"eV_higher": 1.38, "net_spin_moment_mu_B": 0, "new_bonds_angstrom": {"O119–Si238": 1.63, "O167–Si238": 1.67, "O175–Si238": 1.67, "Hf179–O181": 2.0, "O202–Si238": 1.61}, "broken_bonds_angstrom": {"Hf153–O181": 3.53, "Hf179–O202": 3.09}}, {"eV_higher": 1.48, "net_spin_moment_mu_B": 0, "new_bonds_angstrom": {"O119–Si238": 1.65, "O175–Si238": 1.65, "O202–Si238": 1.69, "O222–Si238": 1.62}, "broken_bonds_angstrom": {"Hf170–O222": 2.98}}, {"eV_higher": 1.76, "net_spin_moment_mu_B": 0, "new_bonds_angstrom": {"O119–Si238": 1.66, "O167–Si238": 1.88, "O175–Si238": 1.77, "Hf179–O181": 2.32, "O202–Si238": 1.79, "O230–Si238": 1.72}, "broken_bonds_angstrom": {"Hf153–O230": 3.67}}]}}], "to_add_to_HSE06's_formation_energies_eV": {"with Hf from amorphous HfO₂ that is in equilibrium with the element O": -10.39}, "charges_tried_and_not_held": {"HSE06": {"−1": "an electron lay in the stack's own empty states, wholly or in part"}, "r²SCAN": {"−1": "an electron lay in the stack's own empty states, wholly or in part", "−2": "an electron lay in the stack's own empty states, wholly or in part"}}, "agreement_of_the_functionals": {"formation_energies_of_one_sign": "1 of 1"}, "run_times": ["r²SCAN relaxation in our DFT code, 16 runs (237 atoms): 120 to 690 s each on 16 vCPUs (AMD EPYC, Intel Xeon, Intel Xeon Platinum 8375C).", "search of the defect's forms with the learned potential PET-MAD, 2 runs (237 atoms): 476 to 800 s each on 16 vCPUs (Intel Xeon).", "r²SCAN single point with a search for lower states in our DFT code, 2 runs (237 atoms): 243 to 302 s each on 16 vCPUs (AMD EPYC).", "r²SCAN rough single points on the proposed forms in our DFT code, 8 runs (237 atoms): 38 to 353 s each on 16 vCPUs (AMD EPYC, Intel Xeon).", "relaxations with a learned potential, and not DFT, 2 runs (237 atoms): 11 to 13 s each on one shared H100.", "HSE06 relaxation in our DFT code, 3 runs (237 atoms): 712 to 1,048 s each on 16 vCPUs (AMD EPYC, Intel Xeon, Intel Xeon 6975P-C).", "HSE06 single point with a search for lower states in our DFT code, 2 runs (237 atoms): 1,194 to 1,957 s each on 32 vCPUs (AMD EPYC, Intel Xeon).", "HSE06 relaxation in our DFT code (237 atoms): 2,225 s on 32 vCPUs (AMD EPYC).", "HISS single point with a search for lower states in our DFT code, 2 runs (237 atoms): 1,365 to 1,642 s each on 32 vCPUs (AMD EPYC).", "TASK single point with a search for lower states in our DFT code, 2 runs (237 atoms): 240 to 953 s each on 16 vCPUs (AMD EPYC, Intel Xeon).", "HSE06 relaxation in our DFT code (474 atoms): 61 s on one H200.", "HSE06 relaxation in our DFT code (474 atoms): 70 s on one H100."]}